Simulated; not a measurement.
{"series": "Core levels of the products of the adsorption of HCOOH on monoclinic HfO₂(001)", "what_changes": "how the surface is ended", "about": "These values are gathered from the members' own records, and the series may have further members that aren't given here. A pair of members is compared in the methods that have both. The methods disagree on it if two put it in opposite orders, each by more than any stated margin, and it's otherwise too close to tell if one is within that margin. Signs are counted likewise. A percentage is null where the mean size is within the margin. Agreement between methods doesn't show that they're right.", "quantities": [{"quantity": "O 1s binding energy from the clean face's vacuum level, in eV", "methods_and_checks": ["Plane-wave PAW DFT in VASP 6.6.1, as the difference of total energies with and without a core hole, corrected on a surface for the hole's periodic images. Each functional takes the same structure, which r²SCAN+rVV10 in our DFT code relaxed, mostly from a learned potential's proposal. Each element's binding energies are tied to one measured line, so the functionals' agreement on their size shows little, and it's their changes between members that test them. The runs have a frozen core, and on our test molecules r²SCAN's 2p shifts of Al, Si, P and S were on average 6 to 7% larger than all-electron PySCF's, by up to 0.6 eV, and some metals' were off by as large a share or more. A small shift whose initial- and final-state parts nearly cancel can be off by a larger one. A member with unlike atoms of an element gives the sort that its note names. Unless the quantity names an element, that atom can be of another element from one member to the next, as the one that binds comes first. Outside metals each face has its own zero, its vacuum level, so a change of binding energy between faces includes that of their potentials, and spectra wouldn't show it as it stands. Members can differ in their site and coverage, and their own records have the known errors."], "members": [{"member": "bare monoclinic HfO₂(001)", "note": "1s of O in CHO2, bonded to C, and to Hf of the surface; its sort is unchecked against measurements", "r²SCAN": 538.33, "HSE06": 538.33, "PBEsol": 538.34}, {"member": "aminated monoclinic HfO₂(001), with 3.8 bridging NH₂ and 3.8 bridging OH per nm²", "note": "1s of O in CHO2, bonded to C, and to 2 Hf of the surface; its sort is unchecked against measurements", "r²SCAN": 537.16, "HSE06": 537.13, "PBEsol": 537.13}, {"member": "hydroxylated monoclinic HfO₂(001), with 7.6 bridging OH per nm²", "note": "1s of O in CHO2, bonded to C, and to Hf of the surface; its sort is unchecked against measurements", "r²SCAN": 537.07, "HSE06": 537.04, "PBEsol": 537.13}], "agreement": {"margin": 0.1, "all methods": {"on_each_member's_sign": {"agree": 3, "disagree": 0}, "on_each_pair's_order": {"agree": 2, "disagree": 0, "too_close_to_tell": 1}}, "HSE06 against r²SCAN": {"on_each_member's_sign": {"agree": 3, "disagree": 0}, "on_each_pair's_order": {"agree": 2, "disagree": 0, "too_close_to_tell": 1}, "mean_difference": -0.02, "mean_absolute_difference_as_percent_of_the_mean_size": 0.0, "mean_absolute_difference_in_changes_between_members_as_percent_of_their_mean_size": 2.4}, "PBEsol against r²SCAN": {"on_each_member's_sign": {"agree": 3, "disagree": 0}, "on_each_pair's_order": {"agree": 2, "disagree": 0, "too_close_to_tell": 1}, "mean_difference": 0.0133, "mean_absolute_difference_as_percent_of_the_mean_size": 0.0, "mean_absolute_difference_in_changes_between_members_as_percent_of_their_mean_size": 7.1}}}, {"quantity": "shift from free HCOOH's O bonded to C, in eV", "methods_and_checks": ["Plane-wave PAW DFT in VASP 6.6.1, as the difference of total energies with and without a core hole, corrected on a surface for the hole's periodic images. Each functional takes the same structure, which r²SCAN+rVV10 in our DFT code relaxed, mostly from a learned potential's proposal. Each element's binding energies are tied to one measured line, so the functionals' agreement on their size shows little, and it's their changes between members that test them. The runs have a frozen core, and on our test molecules r²SCAN's 2p shifts of Al, Si, P and S were on average 6 to 7% larger than all-electron PySCF's, by up to 0.6 eV, and some metals' were off by as large a share or more. A small shift whose initial- and final-state parts nearly cancel can be off by a larger one. A member with unlike atoms of an element gives the sort that its note names. Unless the quantity names an element, that atom can be of another element from one member to the next, as the one that binds comes first. Outside metals each face has its own zero, its vacuum level, so a change of binding energy between faces includes that of their potentials, and spectra wouldn't show it as it stands. Members can differ in their site and coverage, and their own records have the known errors."], "members": [{"member": "bare monoclinic HfO₂(001)", "note": "1s of O in CHO2, bonded to C, and to Hf of the surface; counted from free HCOOH's O bonded to C; its sort is unchecked against measurements", "r²SCAN": -0.55, "HSE06": -0.54, "PBEsol": -0.62}, {"member": "aminated monoclinic HfO₂(001), with 3.8 bridging NH₂ and 3.8 bridging OH per nm²", "note": "1s of O in CHO2, bonded to C, and to 2 Hf of the surface; counted from free HCOOH's O bonded to C; its sort is unchecked against measurements", "r²SCAN": -1.72, "HSE06": -1.74, "PBEsol": -1.83}, {"member": "hydroxylated monoclinic HfO₂(001), with 7.6 bridging OH per nm²", "note": "1s of O in CHO2, bonded to C, and to Hf of the surface; counted from free HCOOH's O bonded to C; its sort is unchecked against measurements", "r²SCAN": -1.81, "HSE06": -1.83, "PBEsol": -1.83}], "agreement": {"margin": 0.1, "all methods": {"on_each_member's_sign": {"agree": 3, "disagree": 0}, "on_each_pair's_order": {"agree": 2, "disagree": 0, "too_close_to_tell": 1}}, "HSE06 against r²SCAN": {"on_each_member's_sign": {"agree": 3, "disagree": 0}, "on_each_pair's_order": {"agree": 2, "disagree": 0, "too_close_to_tell": 1}, "mean_difference": -0.01, "mean_absolute_difference_as_percent_of_the_mean_size": 1.2, "mean_absolute_difference_in_changes_between_members_as_percent_of_their_mean_size": 2.4}, "PBEsol against r²SCAN": {"on_each_member's_sign": {"agree": 3, "disagree": 0}, "on_each_pair's_order": {"agree": 2, "disagree": 0, "too_close_to_tell": 1}, "mean_difference": -0.0667, "mean_absolute_difference_as_percent_of_the_mean_size": 4.9, "mean_absolute_difference_in_changes_between_members_as_percent_of_their_mean_size": 7.1}}}, {"quantity": "C 1s binding energy from the clean face's vacuum level, in eV", "methods_and_checks": ["Plane-wave PAW DFT in VASP 6.6.1, as the difference of total energies with and without a core hole, corrected on a surface for the hole's periodic images. Each functional takes the same structure, which r²SCAN+rVV10 in our DFT code relaxed, mostly from a learned potential's proposal. Each element's binding energies are tied to one measured line, so the functionals' agreement on their size shows little, and it's their changes between members that test them. The runs have a frozen core, and on our test molecules r²SCAN's 2p shifts of Al, Si, P and S were on average 6 to 7% larger than all-electron PySCF's, by up to 0.6 eV, and some metals' were off by as large a share or more. A small shift whose initial- and final-state parts nearly cancel can be off by a larger one. A member with unlike atoms of an element gives the sort that its note names. Unless the quantity names an element, that atom can be of another element from one member to the next, as the one that binds comes first. Outside metals each face has its own zero, its vacuum level, so a change of binding energy between faces includes that of their potentials, and spectra wouldn't show it as it stands. Members can differ in their site and coverage, and their own records have the known errors."], "members": [{"member": "bare monoclinic HfO₂(001)", "note": "1s of C in CHO2, bonded to H and 2 O; its own record has a doubt; its sort is unchecked against measurements. Its energy was slow to settle, probably as electrons drifted into a level that the hole pulls down, so every functional's value may include some or all of that transfer.", "HSE06": 295.22, "PBEsol": 294.58}, {"member": "aminated monoclinic HfO₂(001), with 3.8 bridging NH₂ and 3.8 bridging OH per nm²", "note": "1s of C in CHO2, bonded to H and 2 O; its own record has a doubt; its sort is unchecked against measurements. Its energy was slow to settle, probably as electrons drifted into a level that the hole pulls down, so every functional's value may include some or all of that transfer.", "r²SCAN": 293.55, "HSE06": 293.9, "PBEsol": 293.28}, {"member": "hydroxylated monoclinic HfO₂(001), with 7.6 bridging OH per nm²", "note": "1s of C in CHO2, bonded to H and 2 O; its own record has a doubt; its sort is unchecked against measurements. Its energy was slow to settle, probably as electrons drifted into a level that the hole pulls down, so every functional's value may include some or all of that transfer.", "r²SCAN": 293.66, "HSE06": 293.93, "PBEsol": 293.48}]}, {"quantity": "shift from free HCOOH's C bonded to H and 2 O, in eV", "methods_and_checks": ["Plane-wave PAW DFT in VASP 6.6.1, as the difference of total energies with and without a core hole, corrected on a surface for the hole's periodic images. Each functional takes the same structure, which r²SCAN+rVV10 in our DFT code relaxed, mostly from a learned potential's proposal. Each element's binding energies are tied to one measured line, so the functionals' agreement on their size shows little, and it's their changes between members that test them. The runs have a frozen core, and on our test molecules r²SCAN's 2p shifts of Al, Si, P and S were on average 6 to 7% larger than all-electron PySCF's, by up to 0.6 eV, and some metals' were off by as large a share or more. A small shift whose initial- and final-state parts nearly cancel can be off by a larger one. A member with unlike atoms of an element gives the sort that its note names. Unless the quantity names an element, that atom can be of another element from one member to the next, as the one that binds comes first. Outside metals each face has its own zero, its vacuum level, so a change of binding energy between faces includes that of their potentials, and spectra wouldn't show it as it stands. Members can differ in their site and coverage, and their own records have the known errors."], "members": [{"member": "bare monoclinic HfO₂(001)", "note": "1s of C in CHO2, bonded to H and 2 O; counted from free HCOOH's C bonded to H and 2 O; its own record has a doubt; its sort is unchecked against measurements. Its energy was slow to settle, probably as electrons drifted into a level that the hole pulls down, so every functional's value may include some or all of that transfer.", "HSE06": -0.69, "PBEsol": -1.01}, {"member": "aminated monoclinic HfO₂(001), with 3.8 bridging NH₂ and 3.8 bridging OH per nm²", "note": "1s of C in CHO2, bonded to H and 2 O; counted from free HCOOH's C bonded to H and 2 O; its own record has a doubt; its sort is unchecked against measurements. Its energy was slow to settle, probably as electrons drifted into a level that the hole pulls down, so every functional's value may include some or all of that transfer.", "r²SCAN": -2.18, "HSE06": -2.01, "PBEsol": -2.31}, {"member": "hydroxylated monoclinic HfO₂(001), with 7.6 bridging OH per nm²", "note": "1s of C in CHO2, bonded to H and 2 O; counted from free HCOOH's C bonded to H and 2 O; its own record has a doubt; its sort is unchecked against measurements. Its energy was slow to settle, probably as electrons drifted into a level that the hole pulls down, so every functional's value may include some or all of that transfer.", "r²SCAN": -2.06, "HSE06": -1.99, "PBEsol": -2.11}]}, {"quantity": "shift from the substrate's own line, of a surface atom that the species has changed, in eV", "methods_and_checks": ["Plane-wave PAW DFT in VASP 6.6.1, as the difference of total energies with and without a core hole, corrected on a surface for the hole's periodic images. Each functional takes the same structure, which r²SCAN+rVV10 in our DFT code relaxed, mostly from a learned potential's proposal. Each element's binding energies are tied to one measured line, so the functionals' agreement on their size shows little, and it's their changes between members that test them. The runs have a frozen core, and on our test molecules r²SCAN's 2p shifts of Al, Si, P and S were on average 6 to 7% larger than all-electron PySCF's, by up to 0.6 eV, and some metals' were off by as large a share or more. A small shift whose initial- and final-state parts nearly cancel can be off by a larger one. A member with unlike atoms of an element gives the sort that its note names. Unless the quantity names an element, that atom can be of another element from one member to the next, as the one that binds comes first. Outside metals each face has its own zero, its vacuum level, so a change of binding energy between faces includes that of their potentials, and spectra wouldn't show it as it stands. Members can differ in their site and coverage, and their own records have the known errors."], "members": [{"member": "bare monoclinic HfO₂(001)", "note": "4f7/2 of surface Hf bonded to 4 O, and to O of the species; its sort is unchecked against measurements", "r²SCAN": 0.13, "HSE06": 0.15, "PBEsol": 0.15}, {"member": "aminated monoclinic HfO₂(001), with 3.8 bridging NH₂ and 3.8 bridging OH per nm²", "note": "4f7/2 of surface Hf bonded to 5 O and N, and to O of the species; its sort is unchecked against measurements", "r²SCAN": -0.02, "HSE06": -0.01, "PBEsol": -0.01}, {"member": "hydroxylated monoclinic HfO₂(001), with 7.6 bridging OH per nm²", "note": "4f7/2 of surface Hf bonded to 6 O, and to O of the species; its sort is unchecked against measurements", "r²SCAN": 0.42, "HSE06": 0.45, "PBEsol": 0.4}], "agreement": {"margin": 0.1, "all methods": {"on_each_member's_sign": {"agree": 2, "disagree": 0, "too_close_to_tell": 1}, "on_each_pair's_order": {"agree": 3, "disagree": 0}}, "HSE06 against r²SCAN": {"on_each_member's_sign": {"agree": 2, "disagree": 0, "too_close_to_tell": 1}, "on_each_pair's_order": {"agree": 3, "disagree": 0}, "mean_difference": 0.02, "mean_absolute_difference_as_percent_of_the_mean_size": 10.5, "mean_absolute_difference_in_changes_between_members_as_percent_of_their_mean_size": 4.5}, "PBEsol against r²SCAN": {"on_each_member's_sign": {"agree": 2, "disagree": 0, "too_close_to_tell": 1}, "on_each_pair's_order": {"agree": 3, "disagree": 0}, "mean_difference": 0.00333, "mean_absolute_difference_as_percent_of_the_mean_size": 8.8, "mean_absolute_difference_in_changes_between_members_as_percent_of_their_mean_size": 9.1}}}]}